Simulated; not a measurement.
{"formula": "NaCuTiO3", "space_group": "Pnma", "property": "effective masses", "method": {"name": "r²SCAN without spin–orbit coupling or phonons, as the bare bands' conductivity masses, averaged over each edge's carriers at 300 K", "program": "The DFT code and BoltzTraP2 26.3.1"}, "notes": ["A carrier's mass is the harmonic mean over directions.", "The distance to the next band is the least at one k-point, among the states within 0.1 eV of the edge.", "Values are capped at 50 mₑ. A heavier mass is only rough, and the interpolation's noise can make it far too light.", "Coordinates of k are in the reciprocal axes of the conventional cell.", "The remaining notes are on the crystal's structure and ground state.", "r²SCAN binds monovalent Cu in oxides too weakly against divalent Cu and the metal, by about 0.1 eV for each Cu atom in our test against measurement. So it makes Cu₂O unstable against CuO and Cu, though the real one is stable.", "r²SCAN puts Cu's and Ag's filled d levels too high, so such a compound's gap is typically 0.8 to 1.5 eV too narrow, and can close."], "caution": "Some of these results are doubtful; see the notes after them.", "values": {"electron_mass_mₑ": 5.0, "electron_masses_by_direction_mₑ": {"along b": 2.0, "along c": 13, "along a": 45}, "electron_density_of_states_mass_mₑ": 5.1, "effective_density_of_conduction_states_at_300_K_per_cm3": 2.9e+20, "conduction_bottom_at": "Γ", "distance_to_the_next_conduction_band_eV": 0.0, "hole_mass_mₑ": 3.1, "hole_masses_by_direction_mₑ": {"along b": 1.0, "along c": "over 50", "along a": "over 50"}, "hole_density_of_states_mass_mₑ": 16, "effective_density_of_valence_states_at_300_K_per_cm3": 1.5e+21, "valence_top_at": "near k = (0.06, 0.41, 0.37)", "distance_to_the_next_valence_band_eV": 0.0}, "structure": {"cell": {"a": 12.069, "b": 2.967, "c": 8.224}, "sites": [["Na", "4c", 0.2146, 0.25, 0.1223], ["Cu", "4c", 0.0887, 0.25, 0.4736], ["Ti", "4c", 0.0392, 0.25, 0.8312], ["O", "4c", 0.0529, 0.25, 0.259], ["O", "4c", 0.1465, 0.25, 0.6788], ["O", "4c", 0.4075, 0.25, 0.4682]], "relaxed_in": "r²SCAN", "starting_structure": "a calculated one from the Open Quantum Materials Database"}, "ground_state": {"method": "r²SCAN", "program": "dft", "energy_above_hull_meV_per_atom": 47, "magnetic_order": "none"}, "notes_on_the_results": {"notes": ["Holes, whose edge lies at a point near k = (0.06, 0.41, 0.37): 1.04 mₑ along b, 170 along c and 260 along a, with a harmonic mean of 3.08. Their density-of-states mass, with all bands and valleys, is 15.6 mₑ. Two bands meet at the edge, to within 5 meV.", "The gap of these bands, 1.75 eV, is well under HSE06's with spin–orbit coupling, 2.93, so their edges may be other states than the real ones, or have other shapes."], "on_the_method": {"known_error": "We have no test on bands as narrow as its electrons' and holes', whose masses depend strongly on the functional, and whose real carriers often hop as small polarons."}}, "run_times": {"this_property": ["r²SCAN single point with band energies, 6 runs (24 atoms, 32 k-points): from 16 s (bands at 46 k-points) to 43 s (bands at 320 k-points) on 16 vCPUs (Intel Xeon), summing to 2.8 min.", "r²SCAN single point with band energies (24 atoms, 32 k-points, bands at 1 k-point): 14 s on 4 vCPUs (Intel Xeon).", "BoltzTraP2, band interpolation and Boltzmann transport (24 atoms, 8 bands, 741 irreducible k-points): 22 s on 4 vCPUs (AMD EPYC).", "Together these used 47 vCPU-minutes."]}}